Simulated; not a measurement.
{"formula": "Ba3CeScS6", "space_group": "R-3c", "property": "effective masses", "method": {"name": "r²SCAN+rVV10 without spin–orbit coupling or phonons, as the bare bands' conductivity masses, averaged over each edge's carriers at 300 K", "program": "The DFT code and BoltzTraP2 26.3.1", "known_error": "We have no test on magnets or on bands as narrow as its holes', whose masses depend strongly on the functional, and whose real carriers often hop as small polarons."}, "notes": ["A carrier's mass is the harmonic mean over directions.", "The distance to the next band is the least at one k-point, among the states within 0.1 eV of the edge.", "The masses are averaged over magnetic domains.", "The moments are held in their order, which a real crystal may have lost at 300 K. Another order, even of nearly the same energy, can halve or double a heavy mass.", "Values are capped at 50 mₑ. A heavier mass is only rough, and the interpolation's noise can make it far too light.", "The remaining notes are on the crystal's structure and ground state.", "r²SCAN leaves the 4f electron of trivalent Ce at the Fermi level, which can make an insulator a metal. A partly filled 4f shell has several states in r²SCAN, and a calculation can end in one that is up to 0.1 eV per atom above the lowest.", "Beside the open 4f shell of trivalent Ce, Eu or Yb, the gap in r²SCAN+rVV10 usually opens at the 4f levels, and was 4 to 8 times too narrow in our tests on five oxides.", "r²SCAN+rVV10 can choose the wrong magnetic order, or give one to a crystal that really has none."], "caution": "Some of these results are doubtful; see the notes after them.", "structure": {"cell": {"a": 12.092, "c": 14.082}, "sites": [["Ba", "18e", 0.3754, 0, 0.25], ["Ce", "6a", 0, 0, 0.25], ["Sc", "6b", 0, 0, 0], ["S", "36f", 0.0242, 0.1821, 0.3885]], "relaxed_in": "r²SCAN+rVV10", "starting_structure": "a guess, made by putting other elements into another crystal's structure, and relaxing or resizing it with learned potentials"}, "values": {"electron_mass_mₑ": 2.2, "electron_masses_by_direction_mₑ": {"in the ab plane": 6.7, "along c": 0.96}, "electron_density_of_states_mass_mₑ": 5.4, "effective_density_of_conduction_states_at_300_K_per_cm3": 3.2e+20, "distance_to_the_next_conduction_band_of_its_spin_eV": 0.03, "hole_mass_mₑ": "over 50", "hole_masses_by_direction_mₑ": {"in the ab plane": "over 50", "along c": "over 50"}, "hole_density_of_states_mass_mₑ": 17, "effective_density_of_valence_states_at_300_K_per_cm3": 1.8e+21, "distance_to_the_next_valence_band_of_its_spin_eV": 0.03}, "ground_state": {"method": "r²SCAN+rVV10", "program": "dft", "energy_above_hull_meV_per_atom": 0, "magnetic_order": "antiferromagnetic"}, "notes_on_the_results": {"notes": ["Holes: 2800 mₑ in the ab plane and 1300 along c, with a harmonic mean of 2100. Their density-of-states mass, with all bands and valleys, is 17.4 mₑ. At the edge's own wavevector, the next band of its spin lies 0.03 eV lower. Among the states within 0.1 eV of the edge, that vertical distance is no smaller.", "HSE06 puts a band edge in another valley, so the masses may differ from these.", "The gap of these bands, 0.68 eV, is well under HSE06's, 2.71, so their edges may be other states than the real ones, or have other shapes.", "The conduction band may be cerium's 4f, which r²SCAN misplaces.", "The magnetic cell is twice as large as the crystal's primitive cell. That folds the bands, so the next band can be the same one, brought from another wavevector."]}, "run_times": {"this_property": ["r²SCAN+rVV10 single point with band energies, 8 runs (44 atoms, 40 k-points, spin-polarised): from 92 s (bands at 1 k-point) to 12 min (bands at 160 k-points) on 16 vCPUs, summing to 35 min.", "BoltzTraP2, band interpolation and Boltzmann transport (44 atoms, 24 bands, 471 irreducible k-points): 5 s on 4 vCPUs (Intel Xeon).", "Together these used 9.3 vCPU-hours."]}}